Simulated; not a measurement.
{"formula": "Ru2PdZn9", "space_group": "P4/mmm", "property": "relaxed structure and formation energy", "method": {"name": "r²SCAN", "program": "dft", "known_error": "On alloys and other crystals with few anions or none in our tests, it missed measured formation enthalpies by 0.05 eV per atom and volumes by 1.5% on average. Its competing phases and elements may have used any of our builds. Put on one zero, their energies agreed within 0.13 meV per atom in nine of ten, but about one magnetic run in fifty ended in another state."}, "notes": ["A learned potential took the relaxation's first steps, and DFT finished it. No distortion of lower symmetry was looked for, except any that an order of spins or orbitals brings, so the crystal may be unstable against one.", "The hull is built from a list of measured and predicted phases of these elements, in the same method. Most of those were relaxed by a learned potential and then loosely by DFT, which in a few left the potential's cell as it was.", "In our tests the cohesive energies of 22 transition metals missed by 0.4 eV per atom on average, and a compound carries its elements' errors in proportion.", "The states at the Fermi level are averaged over about 0.1 eV.", "A label such as Zn1 counts that element's sites, in the structure's order.", "The formation energy is relative to hcp Ru, fcc Pd (ferromagnetic in r²SCAN, unlike the real metal; the moments lower that metal by about 10 meV per Pd atom) and hcp Zn.", "Our list of phases has no other structure of this formula, so none was compared."], "structure": {"cell": {"a": 3.762, "c": 11.487}, "sites": [["Ru", "2g", 0, 0, 0.339], ["Pd", "1a", 0, 0, 0], ["Zn", "1c", 0.5, 0.5, 0], ["Zn", "2e", 0, 0.5, 0.5], ["Zn", "2h", 0.5, 0.5, 0.3316], ["Zn", "4i", 0, 0.5, 0.1705]], "relaxed_in": "r²SCAN", "before_relaxation": {"source": "a calculated one from the Alexandria database", "space_group": "P4/mmm", "cell": {"a": 3.818, "c": 11.591}, "sites": [["Ru", "2g", 0, 0, 0.3387], ["Pd", "1a", 0, 0, 0], ["Zn", "1c", 0.5, 0.5, 0], ["Zn", "2e", 0, 0.5, 0.5], ["Zn", "2h", 0.5, 0.5, 0.3318], ["Zn", "4i", 0, 0.5, 0.1709]]}}, "values": {"formation_energy_eV_per_atom": -0.217, "energy_above_hull_meV_per_atom": 25, "cohesive_energy_eV_per_atom": 2.71, "band_gap_eV": 0.0, "states_at_fermi_level_per_eV_per_atom": 0.5, "unenhanced_sommerfeld_coefficient_mJ_per_K2_per_mol_of_atoms": 1.19, "density_g_per_cm3": 9.16, "volume_Å3_per_atom": 13.54, "magnetic_order": "none", "dimensions_of_bonding": 3, "is_polar": false, "nearest_neighbours_Å": {"Ru–Zn": 2.64, "Zn–Zn": 2.64, "Pd–Zn": 2.66}, "neighbours": {"Ru": "12 Zn (4 at 2.64, 4 at 2.66 and 4 at 2.70 Å) [cuboctahedron]", "Pd": "12 Zn (4 at 2.66 and 8 at 2.72 Å) [cuboctahedron]", "Zn1": "4 Pd at 2.66 Å and 8 Zn at 2.72 Å [cuboctahedron]", "Zn2": "4 Ru at 2.64 Å and 8 Zn (4 at 2.66 and 4 at 2.70 Å) [cuboctahedron]", "Zn3": "8 Zn (4 at 2.64 and 4 at 2.70 Å) and 4 Ru at 2.66 Å [cuboctahedron]", "Zn4": "8 Zn (2 at 2.64, 4 at 2.66 and 2 at 2.72 Å), 2 Ru at 2.70 Å and 2 Pd at 2.72 Å [cuboctahedron]"}, "shortest_distances_of_other_pairs_Å": {"Ru–Ru": 3.7, "Pd–Pd": 3.76, "Ru–Pd": 3.89}, "lowest_mixture_of_other_formulas": [{"formula": "RuZn3", "space_group": "I4/mmm", "share_of_atoms": 0.667, "formation_energy_eV_per_atom": -0.175, "structure_is_from": "the Materials Project"}, {"formula": "PdZn3", "space_group": "I4/mmm", "share_of_atoms": 0.333, "formation_energy_eV_per_atom": -0.376, "structure_is_from": "the Materials Project"}], "energy_above_that_mixture_meV_per_atom": 25}, "notes_on_the_results": {"notes": ["No lower state came from starting with parallel or opposed spins. The first, coarse run had moments, which died in the relaxation."]}, "run_times": {"relaxation_and_ground_state": ["The learned potential PET-MAD, first guess at the structure, which DFT may not use (12 atoms): 15 s on 4 vCPUs (AMD EPYC).", "r²SCAN single point, 9 runs (12 atoms): from 9 s (200 k-points, light settings) to 25 s (196 k-points, spin-polarised, light settings) on 4 vCPUs (AMD EPYC), summing to 2.3 min.", "r²SCAN single point, 4 runs (24 atoms, spin-polarised, light settings): from 15 s (100 k-points) to 24 s (128 k-points) on 16 vCPUs (AMD EPYC), summing to 76 s.", "r²SCAN relaxation, 3 runs (12 atoms): from 14 s (588 k-points, 5 steps) to 22 s (256 k-points, spin-polarised, 7 steps) on 16 vCPUs (AMD EPYC), summing to 57 s.", "r²SCAN single point with band energies (12 atoms, 288 k-points, bands at 149 k-points): 11 s on 16 vCPUs (AMD EPYC).", "Together these used 49 vCPU-minutes."]}}